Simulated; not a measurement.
{"formula": "BiSc6O12", "space_group": "R-3", "property": "electric field gradients and quadrupole couplings", "method": {"name": "r²SCAN", "program": "dft", "known_error": "In our tests on 74 crystals, none a known magnet or with a U, 83 quadrupole couplings lay typically 10% from the measured ones, but small ones can be far off, and in four salts with nearly degenerate d orbitals Fe's Mössbauer splittings were mostly 1.6 to 3 times too large."}, "notes": ["The gradients are for atoms at rest. Vzz is the tensor's principal value of largest size. A coupling is the size of eQVzz/h, for the isotope's tabulated quadrupole moment Q (Stone, IAEA, INDC(NDS)-0833, 2021, and for Bi arXiv:2503.19488). A site's number counts its element's sites in the structure's order. The gradients are calculated with harder PAW data than usual, which can change the gradients at elements other than Bi by about a tenth.", "Spin–orbit coupling is left out, which can move the gradients at and beside Bi. In our tests it moved some heavy elements' by next to nothing, and Bi's in Bi₂Se₃ by over half.", "The gradients are those of the magnetic state, whose order, uneven filling of the orbitals or slight distortion can give a site a gradient or an asymmetry that the structure's symmetry forbids. Where it makes a site's atoms differ, the largest is given. An NQR line leaves out the hyperfine field of that order, which would split it.", "The remaining notes are on the crystal's structure and ground state.", "Without a U, r²SCAN can turn an insulating oxide or halide with moments into a metal.", "r²SCAN can give a metal moments that are too large, or that the real one lacks, and can choose the wrong order."], "caution": "Some of these results are doubtful; see the notes after them.", "structure": {"cell": {"a": 9.409, "c": 8.756}, "sites": [["Bi", "3a", 0, 0, 0], ["Sc", "18f", 0.0328, 0.2478, 0.642], ["O", "18f", 0.0246, 0.202, 0.8799], ["O", "18f", 0.0253, 0.2124, 0.3925]], "relaxed_in": "r²SCAN", "starting_structure": "a calculated one from the Alexandria database"}, "values": {"sites": {"Bi": {"Vzz_1e21_V_per_m2": 17.1, "asymmetry": 0.0, "Vzz_axis": "along c", "isotope": "209Bi", "quadrupole_coupling_size_MHz": 174, "highest_NQR_line_MHz": 29.0}, "Sc": {"Vzz_1e21_V_per_m2": 3.38, "asymmetry": 0.87, "isotope": "45Sc", "quadrupole_coupling_size_MHz": 18.0, "highest_NQR_line_MHz": 3.54}, "O1": {"Vzz_1e21_V_per_m2": 7.76, "asymmetry": 0.15, "isotope": "17O", "quadrupole_coupling_size_MHz": 4.81, "highest_NQR_line_MHz": 1.44}, "O2": {"Vzz_1e21_V_per_m2": -1.47, "asymmetry": 0.8, "isotope": "17O", "quadrupole_coupling_size_MHz": 0.908, "highest_NQR_line_MHz": 0.248}}}, "ground_state": {"method": "r²SCAN", "program": "dft", "energy_above_hull_meV_per_atom": 73, "magnetic_order": "ferromagnetic", "kind_of_order_is_decided_in_this_method": false}, "notes_on_the_results": {"notes": ["By Löwdin's projections, Bi's p orbital along the axis of Vzz holds 0.55 electrons, and the two across it 0.57 each on average. These counts move charge from anions to cations, so they compare only between sites with like neighbours, and to about 0.03 electron. In our tests an imbalance of under 0.2 electron followed the gradient poorly.", "At Sc, O1 and O2, a coarser mesh of k-points may change the gradient by up to a quarter, or by 0.04 × 10²¹ V/m² where it is small.", "Where the asymmetry is near 1, Vzz's sign and axis say little.", "The remaining notes are on the crystal's structure and ground state.", "The magnetic order is undecided, since the lowest states are too close to rank with confidence.", "The ground state's Fermi level lies about 0.2 eV below a gap of about 2.8 eV, with 1 hole between them for every 19 atoms."]}, "run_times": {"this_property": ["r²SCAN single point with electric field gradients, 2 runs (19 atoms, spin-polarised, 800 eV cutoff): 49 s (448 k-points) and 2.4 min (1,024 k-points) on 16 vCPUs (AMD EPYC).", "r²SCAN single point (19 atoms, 448 k-points, spin-polarised): 46 s on 16 vCPUs (AMD EPYC).", "Together these used 64 vCPU-minutes."]}}